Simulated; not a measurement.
{"formula": "CsZnTiCl6", "space_group": "C2", "property": "orbital make-up of the electronic states", "method": {"name": "r²SCAN+U+rVV10 (U = 1.4 eV on Ti), with Löwdin's projections of the states", "program": "our DFT code", "known_error": "In our tests on eleven compounds of Cr to Ni, VASP's U, which acts on other orbitals than our DFT code's, gave the d states 1 to 9 points more of the valence edge, in one made the lowest empty state another band's, and moved the d states' centre up by up to 0.4 eV and the anion's p down by up to 0.6 in the five where those were compared, while another choice of orbitals often changes a share by 10 to 60% of itself."}, "notes": ["Our DFT code projects the states on free atoms' orbitals, made orthogonal by Löwdin's method, and our own script averages over energy, so counts and shares are approximate.", "A shell's centre is the mean energy of the middle 80% of its filled states, over all its element's atoms, and its marks are the means around their 10% and 90% points. Its count includes its share of the bonds, so a formally empty shell has one too.", "In our tests against measurement (in arXiv:1505.05245 and arXiv:2007.11150), r²SCAN put the d states of Zn and Cd 1.6 to 3.2 eV too high.", "Energies are from the valence-band top, and states are counted down to −17 eV. A shell may have gaps between its marks, so its centre is a mean and needn't be a level. Weight in a distant band can pull a mark far out, and the centre too.", "The U lowers the filled states of the shell that it acts on and raises the empty ones, so these figures depend on its size.", "The shares of the highest filled and the lowest empty state are means over any states that are degenerate with them. Those within 0.3 eV can differ, since a flatter band nearby can outweigh that state.", "The rest of the states lies in shells that aren't named, such as most elements' outer s, or in no orbital, as between the atoms. Most metals' empty p shells aren't projected on, so their neighbours' counts and shares take in part of that weight.", "The empty d shell of Cs isn't projected on, so the other atoms' shares take in part of that weight.", "These states are calculated without spin–orbit coupling, which would split Cs 5p.", "The remaining notes are on the crystal's structure and ground state.", "The crystal's structure is within 0.1 Å of space group P312.", "In our tests on five chlorides and bromides, the gap in r²SCAN with a U was up to 1.5 eV too narrow.", "r²SCAN+U+rVV10 can choose the wrong magnetic order, or give one to a crystal that really has none.", "A U can give moments to a compound with one d electron that really has none, as it does the metal SrVO₃, and VO₂, whose ions really pair.", "With a U, an order of the d orbitals can distort a crystal far more than it really does."], "caution": "The crystal's structure or ground state is in some doubt; see the notes after the results.", "structure": {"cell": {"a": 6.36, "b": 10.983, "c": 7.75, "beta": 90.34}, "sites": [["Cs", "2a", 0, 0, 0], ["Zn", "2b", 0, 0.3297, 0.5], ["Ti", "2b", 0, 0.6667, 0.5], ["Cl", "4c", 0.1307, 0.5001, 0.6783], ["Cl", "4c", 0.1827, 0.8141, 0.6791], ["Cl", "4c", 0.1877, 0.1858, 0.6823]], "relaxed_in": "r²SCAN+U+rVV10 (U = 1.4 eV on Ti)", "starting_structure": "a calculated one from the Alexandria database"}, "values": {"filled_shells": {"Cs 5p": {"electrons_per_atom": 6.0, "centre_eV": -7.52, "lower_mark_eV": -7.6, "upper_mark_eV": -7.1}, "Zn 3d": {"electrons_per_atom": 10.0, "centre_eV": -6.22, "lower_mark_eV": -6.4, "upper_mark_eV": -5.2}, "Ti 3d": {"electrons_per_atom": 2.4, "centre_eV": -2.4, "lower_mark_eV": null, "upper_mark_eV": 0.0}, "Cl 3p": {"electrons_per_atom": 5.6, "centre_eV": -2.97, "lower_mark_eV": -4.7, "upper_mark_eV": -1.8}}, "shares_within_0.3_eV_of_the_valence_band_top_percent": {"Ti 3d": 77, "Cl 3p": 20, "the rest": 3}, "shares_within_0.3_eV_of_the_conduction_band_bottom_percent": {"Ti 3d": 86, "Cl 3p": 10, "the rest": 4}, "shares_of_the_highest_filled_state_percent": {"Ti 3d": 77, "Cl 3p": 21, "the rest": 2}, "shares_of_the_lowest_empty_state_percent": {"Ti 3d": 85, "Cl 3p": 10, "the rest": 5}}, "ground_state": {"method": "r²SCAN+U+rVV10", "program": "our DFT code", "energy_above_hull_meV_per_atom": 50, "magnetic_order": "antiferromagnetic", "kind_of_order_is_decided_in_this_method": false}, "notes_on_the_results": {"notes": ["Part of Ti 3d lies far down, among the s bands, which pull its lower mark down to −7.5 eV, so that isn't given as a value.", "The highest energy at which Cs 5p holds most of the states is −7.44 eV, and the next band begins 1.00 eV above that.", "The remaining notes are on the crystal's structure and ground state.", "The crystal's relaxation began in space group P312 with 9 atoms in the primitive cell, and didn't keep that symmetry.", "The magnetic order is undecided, since the lowest states are too close to rank with confidence.", "The gap depends on the order: in r²SCAN+U+rVV10 and on the same k-points, another state, with a net moment of 1.0 μB per formula unit, has a gap that is 0.12 eV narrower.", "The electrons with a U may settle in several states, and this is the lowest that a search found in this cell."]}, "run_times": {"this_property": ["Our DFT code, r²SCAN+U+rVV10 single point with density of states (18 atoms, 45 k-points, 490-point k-mesh for the density of states, spin-polarised): 7.8 min on 16 vCPUs (Intel Xeon)."]}}